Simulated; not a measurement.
{"formula": "Ba3Rh4Ge4", "space_group": "I-43m", "property": "pair of antisites", "of": {"defect": "Ge and Rh on each other's sites", "charge": 0}, "method": {"name": "r²SCAN supercell, relaxed in a fixed cell", "program": "dft", "known_error": "It wasn't checked against measurement; in our tests larger cells changed it by up to 0.52 eV, and may change it by more where the two atoms aren't neighbours or leave their sites."}, "notes": ["Two nearby atoms of unlike elements, from among Ba, Ge and Rh, were exchanged in a supercell of 55 atoms that repeats every 11.1 Å, and all atoms were relaxed in the fixed cell."], "structure": {"cell": {"a": 7.877}, "sites": [["Ba", "6b", 0, 0.5, 0.5], ["Rh", "8c", 0.1302, 0.1302, 0.1302], ["Ge", "8c", 0.3145, 0.3145, 0.3145]], "relaxed_in": "r²SCAN", "starting_structure": "a calculated one from the Alexandria database"}, "values": {"energy_to_exchange_two_nearby_atoms_eV": 1.92}, "ground_state": {"method": "r²SCAN", "program": "dft", "energy_above_hull_meV_per_atom": 98, "magnetic_order": "none"}, "notes_on_the_results": {"notes": ["The cheapest pair is Ge–Rh (2.51 Å), whose exchange takes 1.92 eV.", "The mean distance to the atoms that were nearest to each site goes from 2.55 to 2.83 Å with Rh on Ge's site (1 Ge and 3 Rh, which end at 2.41 to 2.98 Å) and from 2.55 to 2.62 Å with Ge on Rh's site (1 Rh and 3 Ge, which end at 2.41 to 2.70 Å). Those atoms are each site's nearest before the swap, and needn't be so afterwards.", "A learned potential (PET-OMat) gave DFT its first guesses, and found no other low minimum by pushing the atoms around this pair, leaving aside any in which it goes back. Also relaxed: Ge–Rh (2.56 Å), 0.26 eV higher; Ba–Ge (3.23 Å), 1.18 eV higher. That comparison is only on the relaxation's coarser k-points. A further pair was relaxed only with that potential, which puts Ba–Rh (3.25 Å) higher, though it can misrank them."]}, "run_times": {"this_property": ["The learned potential PET-OMat, relaxations of a supercell with an antisite pair (55 atoms, 4 defect positions): 34 s on 16 vCPUs (AMD EPYC).", "r²SCAN relaxation in a fixed cell, 4 runs (55 atoms, 16 k-points): from 71 s (4 steps) to 2.9 min (5 steps) on 16 vCPUs (Intel Xeon), summing to 7.9 min.", "r²SCAN single point, 7 runs (55 atoms): from 48 s to 5.0 min (both of those: 16 k-points, spin-polarised) on 16 vCPUs, summing to 20 min.", "r²SCAN single point, 2 runs (11 atoms): 23 s (80 k-points) and 95 s (640 k-points) on 4 vCPUs (Intel Xeon).", "Together these used 7.8 vCPU-hours.", "Its runs, timed or not, include those on the perfect crystal."]}}